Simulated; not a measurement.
{"material": "amorphous HfAl₂O₅", "defect": "Al vacancy", "method": "These results are calculated by density functional theory, in the hybrid HSE06 unless a key names another functional. The film is modelled by 6 periodic cells, with no surface, which were chosen from 8 for a low energy and a wide gap. First the learned potential PET-MAD-S 1.6 quenched them from the melt at about 70 K/ps, with springs to keep hot anions from pairing. r²SCAN then aged each by keeping whichever of over 100 local disturbances lowered it, and r²SCAN+rVV10 relaxed it to zero stress. Plain r²SCAN then relaxed its atoms once more. Each site is a random Al atom of a cell. The film only relaxes about the defect, and isn't melted or annealed with it. The search can move the defect by a bond or more, and to another place at each charge. Our plane-wave PAW DFT code relaxed each charge at fixed volume and spin, first in r²SCAN (500 eV) from distorted starts and from the neighbouring charges' structures, and then in HSE06 (450 eV) from the best of those, at the k-point (¼, ¼, ¼), with Γ too for the band edges. Spin–orbit coupling and zero-point motion are left out. Charged cells have Kumagai and Oba's correction, and vertical levels that of Gake et al., both in our own code, with the film's dielectric constants from perturbation theory in r²SCAN, at Γ in one to three of its cells.", "known_error": "In our tests, mostly on vacancies, H and main-group guests in oxides and nitrides, a site's thermodynamic level in HSE06 moved by 0.05 eV in VASP at the same structures (root mean square), by 0.2 in a cell four times as large, and by 0.2 with 60% more starts, which moved a mean of six sites by 0.1. Most hardly moved, and a few by 1 eV or more. Those starts moved HSE06's vertical levels by 0.4 eV, and formation energies in both HSE06 and r²SCAN by 0.2, apart from two sites in Si₃N₄. Where we compared them, HSE06's gaps of such cells lay from about 1.5 eV under measured ones (SiO₂ and AlN) to about 1 over (Nb₂O₅), so whether a level near an edge is in a real film's gap isn't settled.", "check_against_measurements": "In HSE06, eleven vertical levels in amorphous oxides were 0.9 eV from measured absorption, photoemission and detrapping energies (root mean square), which misses our bar of 0.6, though an absorption also has the attraction that these leave out. The error in a change was 1.2 eV, against 2.1 for predicting none. HSE06's thermodynamic levels in two silicate glasses failed against redox potentials in melts: under 80% of pairs were in order, and changes were worse than predicting none. A melt compensates each charge and these cells don't, and the errors follow the defect's charge, by about 1 eV for each unit.", "definitions": "A level is the Fermi level at which two relaxed charges are equal in energy, whatever barrier lies between them. A vertical level keeps the atoms of its first charge, and has no attraction between electron and hole. Each method's edges are its own highest filled and lowest empty levels of the same cell with nothing added. They can be tail states, and they and the film's own traps can lie on the miscoordinated atoms that a fast quench leaves. U is the level at which a charge gains an electron less that at which it loses one. It is given only at sites where every carrier is on or beside the defect, so its mean needn't be the difference of the mean levels. A carrier counts as spread if under about half of it lies in a sphere of 15 atoms' volume. So small a cell can't hold a shallow, hydrogen-like state. A state with no unpaired electron is spin-restricted. Each method has its own state of each charge, which is the lowest that it found, except that one with a spread carrier has to be 0.7 eV lower to count, and one with a carrier trapped elsewhere 0.5 eV. Charges that weren't tried can be lower, as the film itself can trap further carriers. A bond is any contact within 0.45 Å of the covalent radii's sum that no third atom bridges at over 80°. Formation energies have the Fermi level at the method's own valence edge, and exchange atoms with fcc Al. They leave out what the glass itself gained, where undoing the defect shows a gain. An atom's spin or share is that in its Voronoi cell.", "charges_tried": ["−1", "−2", "−3"], "site": "1 of 6", "place_angstrom": [1.52, 2.68, 6.97], "bonds_of_the_Al_that_was_there_in_r2scan": "O at 1.74, O at 1.78, O at 1.79, O at 1.86, O at 2.19 Å", "the_host_cells_atoms_by_number_of_bonds_in_r2scan": {"Al": {"4": 7, "5": 19, "6": 2}, "Hf": {"5": 1, "6": 4, "7": 8, "8": 1}, "O": {"2": 2, "3": 48, "4": 20}}, "structure_before_relaxing_made_from_the_r2scan_host": {"lattice_angstrom": [[10.701, 0.429, -0.087], [0.432, 10.55, 0.058], [-0.091, 0.06, 11.03]], "positions_angstrom": {"Al1": [8.18, 1.33, 3.96], "Al2": [1.84, 8.14, 5.42], "Al3": [6.03, 7.65, 1.26], "Al4": [7.5, 6.1, 3.25], "Al5": [4.05, 1.26, 1.24], "Al6": [1.04, 1.0, 4.58], "Al7": [5.02, 3.07, 10.17], "Al8": [5.67, 1.06, 7.17], "Al9": [3.54, 5.79, 11.49], "Al10": [9.41, 4.62, 0.32], "Al11": [4.93, 4.91, 3.36], "Al12": [7.87, 7.43, 9.69], "Al13": [9.04, 1.75, 6.68], "Al14": [6.92, 3.25, 7.72], "Al15": [5.75, 8.58, 8.24], "Al16": [3.57, 0.97, 8.9], "Al17": [7.53, 7.32, 6.59], "Al18": [4.56, 9.72, 5.93], "Al19": [3.55, 9.8, 3.42], "Al20": [8.38, 9.15, 2.15], "Al21": [6.75, 5.09, 10.49], "Al22": [5.56, 7.41, 4.66], "Al23": [1.27, 4.99, 5.55], "Al24": [7.17, 3.0, 2.05], "Al25": [10.53, 2.21, 2.16], "Al26": [9.54, 9.46, 4.95], "Al27": [5.02, 1.67, 4.08], "Hf28": [1.59, 10.29, 7.63], "Hf29": [3.28, 8.94, -0.15], "Hf30": [6.68, 10.73, 10.71], "Hf31": [8.6, 4.65, 5.59], "Hf32": [10.26, 10.85, 10.45], "Hf33": [10.01, 4.77, 8.39], "Hf34": [0.98, 8.99, 2.26], "Hf35": [10.34, 6.63, 2.71], "Hf36": [1.98, 3.88, 2.41], "Hf37": [4.54, 4.37, 6.23], "Hf38": [2.85, 7.07, 8.22], "Hf39": [10.35, 7.93, 7.48], "Hf40": [1.39, 2.87, 10.62], "Hf41": [0.49, 6.99, 10.68], "O42": [7.77, 4.12, 0.75], "O43": [2.21, -0.12, 9.38], "O44": [5.91, 6.91, 2.87], "O45": [2.28, 8.47, 3.8], "O46": [3.92, 5.57, 7.66], "O47": [8.78, 2.19, 2.43], "O48": [4.36, 7.45, 0.81], "O49": [1.09, 3.23, 8.57], "O50": [11.25, 6.41, 8.71], "O51": [6.91, 9.18, 9.52], "O52": [6.84, 9.27, 1.28], "O53": [7.34, 1.5, 7.35], "O54": [7.25, 6.62, 4.98], "O55": [9.96, 6.26, 0.68], "O56": [0.4, 1.39, 6.24], "O57": [4.9, 4.82, 10.82], "O58": [1.22, 8.4, 8.51], "O59": [2.63, 2.28, 1.32], "O60": [0.47, 9.01, 6.15], "O61": [5.11, 2.75, 7.21], "O62": [5.61, 2.14, 0.77], "O63": [2.95, 10.68, 4.95], "O64": [8.56, 2.8, 5.08], "O65": [6.7, 4.52, 6.45], "O66": [4.15, 0.7, 2.89], "O67": [4.6, 5.9, 4.83], "O68": [1.1, 2.42, 3.57], "O69": [1.18, 7.02, 1.69], "O70": [2.02, 4.62, 0.33], "O71": [8.42, 10.05, 3.61], "O72": [3.07, 8.68, 6.64], "O73": [6.48, 3.74, 9.33], "O74": [4.26, 8.16, 9.1], "O75": [5.04, 10.22, 7.71], "O76": [9.79, 9.53, 1.17], "O77": [8.03, 0.95, 10.65], "O78": [5.19, 0.65, 5.5], "O79": [3.66, 5.06, 2.17], "O80": [6.91, 6.78, 0.01], "O81": [4.58, 10.53, 11.15], "O82": [8.78, 3.42, 7.53], "O83": [1.17, 5.21, 3.82], "O84": [10.11, 3.74, 10.13], "O85": [3.32, 2.5, 9.88], "O86": [9.06, 6.25, 7.04], "O87": [5.36, 1.34, 9.22], "O88": [10.69, 4.52, 6.23], "O89": [0.11, 0.19, 3.27], "O90": [10.96, 1.52, 0.46], "O91": [6.58, 1.87, 3.36], "O92": [1.4, 6.61, 6.29], "O93": [8.47, 5.59, 9.7], "O94": [8.94, 0.54, 5.42], "O95": [8.76, 8.59, 6.32], "O96": [2.52, 6.86, 10.29], "O97": [2.85, 9.69, 1.76], "O98": [2.57, 1.3, 7.43], "O99": [10.47, 8.35, 3.78], "O100": [6.9, 7.16, 8.23], "O101": [4.43, 3.36, 4.22], "O102": [6.62, 4.52, 2.99], "O103": [9.51, 8.24, 9.44], "O104": [2.5, 3.84, 6.05], "O105": [8.4, 7.4, 2.43], "O106": [5.84, 8.25, 6.37], "O107": [10.1, 0.73, 8.36], "O108": [1.08, 8.97, 11.05], "O109": [10.76, 3.94, 1.51], "O110": [9.09, 5.32, 3.73], "O111": [4.79, 8.92, 4.29]}}, "gap_in_hse06_ev": 5.98, "gap_in_r2scan_ev": 4.72, "levels": [{"charges": "−1/−2", "above_valence_edge_in_hse06_ev": 1.76, "below_conduction_edge_in_hse06_ev": 4.22, "above_valence_edge_in_r2scan_ev": 0.71}, {"charges": "−2/−3", "above_valence_edge_in_hse06_ev": 1.83, "below_conduction_edge_in_hse06_ev": 4.15, "above_valence_edge_in_r2scan_ev": 1.0}], "vertical_levels": [{"from_charge": "−2", "to_charge": "−3", "above_valence_edge_in_hse06_ev": 3.75, "below_conduction_edge_in_hse06_ev": 2.23}, {"from_charge": "−3", "to_charge": "−2", "above_valence_edge_in_hse06_ev": 0.51, "below_conduction_edge_in_hse06_ev": 5.47}], "u_by_charge_in_hse06_ev": {"−2": 0.07}, "gained_by_the_glass_itself_in_hse06_ev": 0.4, "gained_by_the_glass_itself_in_r2scan_ev": 0.42, "states_in_hse06": [{"charge": "−1", "unpaired_electrons": 0, "carriers": "on or beside the defect", "lowest_of_the_charges_tried_at_fermi_levels": "below 1.76 eV", "formation_energy_in_r2scan_ev": 11.57, "correction_included_in_hse06_ev": 0.32, "new_bonds_between_anions": ["O49–O84 at 1.47 Å"], "unpaired_electrons_tried_in_either_method": [0, 2], "starts": {"HSE06": 2, "r²SCAN": 23}, "largest_force_ev_per_angstrom": 0.048, "relaxed_positions_of_atoms_that_moved_over_0.15_angstrom": {"Al2": [1.52, 8.2, 5.3], "Al3": [6.13, 7.63, 1.11], "Al4": [7.45, 6.37, 3.49], "Al5": [4.06, 1.08, 1.2], "Al6": [0.96, 1.16, 4.7], "Al11": [5.04, 5.18, 3.19], "Al12": [7.75, 7.76, 9.62], "Al13": [9.07, 1.43, 6.96], "Al15": [5.64, 8.5, 8.11], "Al16": [3.41, 0.94, 9.13], "Al17": [7.66, 6.77, 6.63], "Al18": [4.17, 10.27, 6.01], "Al22": [5.2, 7.47, 5.13], "Al23": [1.44, 4.93, 5.54], "Al24": [7.4, 3.23, 2.45], "Al26": [9.38, 9.39, 5.1], "Al27": [4.95, 1.78, 3.9], "Hf30": [6.65, 10.85, 10.56], "Hf31": [8.96, 4.4, 5.57], "Hf33": [10.15, 4.63, 8.36], "Hf34": [0.99, 9.22, 2.25], "Hf35": [10.41, 6.74, 2.8], "Hf36": [2.4, 3.85, 2.61], "Hf37": [4.49, 4.75, 6.53], "Hf38": [2.94, 7.2, 8.01], "Hf40": [1.49, 2.69, 10.89], "O42": [7.75, 4.18, 0.96], "O43": [1.8, 0.21, 9.61], "O44": [5.93, 6.8, 2.63], "O46": [3.53, 5.34, 8.12], "O48": [4.49, 7.53, 0.57], "O49": [0.86, 2.7, 8.84], "O50": [11.2, 6.26, 8.87], "O51": [6.74, 9.19, 9.47], "O52": [6.87, 9.29, 1.12], "O54": [6.93, 7.11, 5.05], "O55": [10.04, 6.2, 0.8], "O56": [0.26, 1.08, 6.32], "O59": [2.68, 2.11, 1.46], "O60": [0.25, 8.96, 6.3], "O61": [5.33, 3.07, 7.09], "O62": [5.49, 1.97, 0.52], "O63": [2.95, 10.93, 4.74], "O64": [8.78, 2.75, 4.75], "O65": [7.08, 4.89, 6.52], "O66": [4.39, 0.51, 2.79], "O68": [0.99, 2.53, 3.57], "O69": [1.11, 7.21, 1.74], "O70": [2.15, 4.46, 0.49], "O72": [2.75, 8.92, 6.52], "O74": [4.09, 8.54, 9.02], "O75": [5.64, 9.89, 7.09], "O78": [4.88, 1.13, 5.48], "O79": [3.64, 5.45, 2.16], "O80": [7.09, 6.73, -0.14], "O81": [4.45, 10.57, 10.89], "O82": [8.9, 3.28, 7.43], "O84": [10.43, 2.93, 9.67], "O86": [9.22, 6.08, 7.17], "O87": [5.2, 1.23, 8.95], "O88": [10.86, 4.51, 6.26], "O89": [0.02, 0.24, 3.45], "O90": [11.05, 1.27, 0.77], "O93": [8.73, 5.02, 9.82], "O94": [8.59, 0.46, 5.56], "O95": [8.74, 8.29, 6.37], "O98": [2.97, 0.66, 7.43], "O99": [10.57, 8.4, 3.98], "O101": [4.25, 3.37, 3.39], "O102": [6.76, 4.64, 3.34], "O104": [2.89, 4.06, 5.72], "O106": [4.78, 7.26, 6.87], "O107": [9.89, 0.51, 8.35], "O109": [10.69, 3.7, 1.19], "O110": [9.08, 5.67, 4.02], "O111": [4.72, 9.04, 4.63]}}, {"charge": "−2", "unpaired_electrons": 1, "carriers": "on or beside the defect", "lowest_of_the_charges_tried_at_fermi_levels": "above 1.76 eV and below 1.83 eV", "formation_energy_in_r2scan_ev": 12.28, "correction_included_in_hse06_ev": 0.85, "atoms_with_most_spin": [{"atom": "O49", "spin": 0.84, "from_where_the_vacancy_was_made_angstrom": 1.8, "bonds": "Hf at 2.11, Hf at 2.12 Å"}, {"atom": "O84", "spin": 0.12, "from_where_the_vacancy_was_made_angstrom": 3.8, "bonds": "Al at 1.77, Hf at 2.03, Hf at 2.08 Å"}], "other_minima": [{"uncorrected_energy_over_this_in_hse06_ev": 0.29, "unpaired_electrons": 1}], "unpaired_electrons_tried_in_either_method": [1], "starts": {"HSE06": 3, "r²SCAN": 18}, "largest_force_ev_per_angstrom": 0.023, "relaxed_positions_of_atoms_that_moved_over_0.15_angstrom": {"Al2": [1.63, 8.19, 5.35], "Al4": [7.4, 6.33, 3.42], "Al6": [1.0, 1.12, 4.67], "Al11": [4.95, 5.11, 3.16], "Al13": [9.09, 1.5, 6.87], "Al14": [7.05, 3.36, 7.68], "Al16": [3.44, 0.96, 9.1], "Al17": [7.68, 6.8, 6.59], "Al18": [4.22, 10.25, 6.0], "Al22": [5.21, 7.43, 5.06], "Al23": [1.47, 4.93, 5.54], "Al24": [7.39, 3.2, 2.3], "Al26": [9.41, 9.37, 5.03], "Al27": [4.92, 1.8, 3.87], "Hf30": [6.63, 10.74, 10.54], "Hf31": [8.96, 4.42, 5.57], "Hf33": [10.19, 4.7, 8.33], "Hf36": [2.26, 3.87, 2.49], "Hf37": [4.53, 4.79, 6.57], "Hf38": [2.98, 7.23, 8.03], "Hf40": [1.43, 2.77, 10.75], "O43": [1.84, 0.22, 9.57], "O44": [5.84, 6.85, 2.69], "O46": [3.61, 5.38, 8.2], "O48": [4.42, 7.56, 0.61], "O49": [1.07, 2.89, 8.67], "O54": [6.95, 7.07, 5.01], "O56": [0.27, 1.09, 6.28], "O60": [0.29, 8.95, 6.23], "O61": [5.35, 3.07, 7.1], "O62": [5.51, 2.0, 0.52], "O63": [2.97, 10.88, 4.75], "O64": [8.66, 2.7, 4.94], "O65": [7.11, 4.89, 6.51], "O66": [4.33, 0.54, 2.76], "O70": [2.14, 4.54, 0.35], "O72": [2.81, 8.94, 6.54], "O74": [4.15, 8.56, 9.02], "O75": [5.69, 9.87, 7.07], "O78": [4.92, 1.12, 5.45], "O79": [3.58, 5.43, 2.12], "O81": [4.46, 10.59, 10.91], "O82": [8.92, 3.33, 7.5], "O84": [10.19, 3.63, 10.06], "O86": [9.27, 6.13, 7.07], "O87": [5.23, 1.15, 8.92], "O88": [10.87, 4.52, 6.23], "O94": [8.63, 0.43, 5.54], "O95": [8.74, 8.33, 6.33], "O98": [3.0, 0.67, 7.39], "O101": [4.16, 3.35, 3.35], "O102": [6.7, 4.62, 3.13], "O104": [2.91, 4.09, 5.83], "O106": [4.78, 7.23, 6.82], "O107": [9.92, 0.63, 8.37], "O110": [9.02, 5.57, 3.93], "O111": [4.74, 9.02, 4.6]}}, {"charge": "−3", "unpaired_electrons": 0, "lowest_of_the_charges_tried_at_fermi_levels": "above 1.83 eV", "formation_energy_in_r2scan_ev": 13.28, "correction_included_in_hse06_ev": 1.55, "unpaired_electrons_tried_in_either_method": [0], "starts": {"HSE06": 2, "r²SCAN": 11}, "largest_force_ev_per_angstrom": 0.036, "relaxed_positions_of_atoms_that_moved_over_0.15_angstrom": {"Al2": [1.67, 8.15, 5.37], "Al4": [7.39, 6.28, 3.44], "Al11": [4.92, 5.07, 3.17], "Al13": [9.1, 1.5, 6.82], "Al14": [7.1, 3.35, 7.72], "Al16": [3.46, 1.0, 9.05], "Al17": [7.72, 6.74, 6.61], "Al18": [4.23, 10.22, 5.99], "Al22": [5.24, 7.41, 5.05], "Al23": [1.53, 4.9, 5.5], "Al24": [7.35, 3.17, 2.29], "Al26": [9.42, 9.32, 5.03], "Al27": [4.91, 1.79, 3.86], "Hf30": [6.61, 10.7, 10.55], "Hf31": [9.0, 4.4, 5.59], "Hf33": [10.47, 4.52, 8.26], "Hf36": [2.21, 3.85, 2.42], "Hf37": [4.57, 4.77, 6.6], "Hf38": [3.01, 7.21, 8.04], "O43": [1.88, 0.24, 9.57], "O44": [5.82, 6.85, 2.74], "O46": [3.66, 5.38, 8.23], "O48": [4.38, 7.57, 0.67], "O49": [1.3, 2.94, 8.61], "O54": [6.97, 7.02, 5.03], "O56": [0.28, 1.04, 6.25], "O60": [0.31, 8.89, 6.21], "O61": [5.39, 3.04, 7.12], "O62": [5.55, 2.0, 0.57], "O63": [2.98, 10.85, 4.75], "O64": [8.67, 2.63, 5.03], "O65": [7.14, 4.86, 6.54], "O66": [4.31, 0.54, 2.75], "O72": [2.83, 8.92, 6.54], "O74": [4.18, 8.55, 9.03], "O75": [5.72, 9.84, 7.04], "O78": [4.92, 1.11, 5.45], "O79": [3.56, 5.4, 2.11], "O81": [4.48, 10.57, 10.95], "O82": [8.98, 3.31, 7.53], "O86": [9.34, 6.06, 7.04], "O87": [5.25, 1.07, 8.9], "O88": [10.93, 4.43, 6.11], "O92": [1.55, 6.58, 6.27], "O94": [8.62, 0.36, 5.55], "O95": [8.76, 8.27, 6.33], "O98": [3.02, 0.64, 7.37], "O101": [4.14, 3.33, 3.33], "O102": [6.67, 4.59, 3.14], "O104": [2.96, 4.06, 5.85], "O106": [4.8, 7.22, 6.81], "O107": [9.94, 0.63, 8.37], "O110": [9.01, 5.51, 3.93], "O111": [4.75, 9.0, 4.58]}}]}